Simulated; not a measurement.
{"formula": "PtAsS", "space_group": "P2_13", "property": "orbital make-up of the electronic states", "method": {"name": "r²SCAN, with Löwdin's projections of the states", "program": "our DFT code", "known_error": "In our tests on 61 crystals, our DFT code and VASP agreed within 0.05 eV on a centre and 1 point on a share nine times in ten, but another choice of orbitals often changes a share by 10 to 60% of itself, and typically moves a centre by 0.1 eV, or by 0.3 for an early metal's d and 0.7 for a metal's p."}, "notes": ["Our DFT code projects the states on free atoms' orbitals, made orthogonal by Löwdin's method, and our own script averages over energy, so counts and shares are approximate.", "A shell's centre is the mean energy of the middle 80% of its filled states, over all its element's atoms, and its marks are the means around their 10% and 90% points. Its count includes its share of the bonds, so a formally empty shell has one too.", "Energies are from the Fermi level, and states are counted down to −12 eV, or −17 for As 4s, As 4p and S 3p. A shell may have gaps between its marks, so its centre is a mean and needn't be a level. Weight in a distant band can pull a mark far out, and the centre too.", "Densities of states are of both spins, and are converged to about 5%, except beside narrow peaks and in dips. Those at the Fermi level are averaged over about 0.1 eV, so beside a steep edge they take in its tail.", "The rest of the states lies in shells that aren't named, such as most elements' outer s, or in no orbital, as between the atoms. Most metals' empty p shells aren't projected on, so their neighbours' counts and shares take in part of that weight.", "These states are calculated without spin–orbit coupling, which would split Pt 5d."], "structure": {"cell": {"a": 5.987}, "sites": [["Pt", "4a", 0.0018, 0.0018, 0.0018], ["As", "4a", 0.6145, 0.6145, 0.6145], ["S", "4a", 0.3919, 0.3919, 0.3919]], "relaxed_in": "r²SCAN", "starting_structure": "a calculated one from the Materials Project"}, "values": {"filled_shells": {"Pt 5d": {"electrons_per_atom": 8.7, "centre_eV": -4.37, "lower_mark_eV": -6.7, "upper_mark_eV": -2.4}, "As 4s": {"electrons_per_atom": 1.8, "centre_eV": -11.8, "lower_mark_eV": -15.4, "upper_mark_eV": -4.3}, "As 4p": {"electrons_per_atom": 3.1, "centre_eV": -5.06, "lower_mark_eV": -8.9, "upper_mark_eV": -2.2}, "S 3p": {"electrons_per_atom": 4.4, "centre_eV": -5.11, "lower_mark_eV": -8.0, "upper_mark_eV": -2.0}}, "states_at_the_fermi_level_per_eV_per_atom": 0.54, "mean_states_per_eV_per_atom_in_ranges_from_the_fermi_level": {"−1.5 to 0 eV": 0.22, "−0.3 to 0 eV": 0.58, "0 to 0.3 eV": 0.33, "0 to 1.5 eV": 0.43}, "shares_at_the_fermi_level_percent": {"Pt 5d": 43, "S 3p": 28, "As 4p": 14, "As 4s": 9, "the rest": 7}, "states_at_the_fermi_level_per_eV_per_atom_of_its_element": {"Pt 5d": 0.68, "As 4s": 0.15, "As 4p": 0.22, "S 3p": 0.45}}, "ground_state": {"method": "r²SCAN", "program": "our DFT code", "energy_above_hull_meV_per_atom": 72, "magnetic_order": "none"}, "notes_on_the_results": {"notes": ["Within 1.5 eV of the Fermi level the density of states, per eV and atom and averaged over about 0.1 eV, is highest (0.74) at +1.15 eV. Unaveraged, it is under 0.002, as in a gap or a very light band, from about −1.87 to −0.87 eV."]}, "run_times": {"this_property": ["Our DFT code, r²SCAN single point with density of states (12 atoms, 6×6×6 k-mesh, 11×11×11 k-mesh for the density of states): 30 s on 16 vCPUs (Intel Xeon)."]}}